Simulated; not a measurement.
{"formula": "Ag6Au2Zn", "space_group": "C2/m", "property": "electric field gradients and quadrupole couplings", "method": {"name": "r²SCAN", "program": "dft", "known_error": "These runs use's own PAW data, which differ from the ground state's."}, "notes": ["The gradients are for atoms at rest. Vzz is the tensor's principal value of largest size. A coupling is the size of eQVzz/h, for the isotope's tabulated quadrupole moment Q (Stone, IAEA, INDC(NDS)-0833, 2021). A site's number counts its element's sites in the structure's order.", "Spin–orbit coupling is left out, which can move the gradients at and beside Au. In our tests it moved some heavy elements' by next to nothing, and Bi's in Bi₂Se₃ by over half."], "caution": "Some of these results are doubtful; see the notes after them.", "values": {"sites": {"Ag1": {"Vzz_1e21_V_per_m2": -1.23, "asymmetry": 0.35}, "Ag2": {"Vzz_1e21_V_per_m2": -1.98, "asymmetry": 0.44}, "Au": {"Vzz_1e21_V_per_m2": -4.52, "asymmetry": 0.66, "Vzz_axis": "along c (towards a neighbouring Au)", "isotope": "197Au", "quadrupole_coupling_size_MHz": 59.8, "highest_NQR_line_MHz": 32.0}, "Zn": {"Vzz_1e21_V_per_m2": 3.83, "asymmetry": 0.72, "isotope": "67Zn", "quadrupole_coupling_size_MHz": 11.3, "highest_NQR_line_MHz": 3.13}}}, "structure": {"cell": {"a": 7.419, "b": 14.349, "c": 2.948, "beta": 100.66}, "sites": [["Ag", "4i", 0.3286, 0, 0.1708], ["Ag", "8j", 0.1628, 0.3309, 0.3196], ["Au", "4g", 0, 0.1521, 0], ["Zn", "2c", 0, 0, 0.5]], "relaxed_in": "r²SCAN", "starting_structure": "a calculated one from the Alexandria database"}, "ground_state": {"method": "r²SCAN", "program": "dft", "energy_above_hull_meV_per_atom": 45, "magnetic_order": "none"}, "notes_on_the_results": {"notes": ["At Au, a coarser mesh of k-points changes the gradient by 14%.", "By Löwdin's projections in the DFT code, Au's d orbitals hold 9.79 electrons, and dxy + dx²−y² − (dxz + dyz)/2 − dz² is +0.01, with z along the axis of Vzz. These counts move charge from anions to cations, so they compare only between sites with like neighbours, and to about 0.03 electron. A positive imbalance makes Vzz more positive, but uneven p orbitals, which aren't counted, often outweigh it.", "The gradient at Au is less sure than the known error says. Those of linear gold(I) were 11 to 38% too small, and those of square-planar gold(III) up to 1.9 mm/s off, most of all where the measured one is near zero.", "At Ag1, Ag2 and Zn, a coarser mesh of k-points may change the gradient by up to a quarter, or by 0.04 × 10²¹ V/m² where it is small."]}, "run_times": {"this_property": ["r²SCAN single point with electric field gradients (9 atoms, 2,880 k-points): 42 s on 16 vCPUs (Intel Xeon).", "r²SCAN single point with electric field gradients on a coarser k-mesh as a check (9 atoms, 1,408 k-points): 47 s on 16 vCPUs (Intel Xeon).", "r²SCAN single point (9 atoms, 648 k-points): 22 s on 16 vCPUs (AMD EPYC).", "Together these used 30 vCPU-minutes."]}}